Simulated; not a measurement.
{"formula": "Ca2MnPd3Ge4", "space_group": "P-4m2", "property": "relaxed structure and formation energy", "method": {"name": "r²SCAN", "program": "dft", "known_error": "On magnetic metals in our tests, it missed measured formation enthalpies by 0.08 eV per atom and volumes by 2% on average. Its competing phases and elements may have used any of our builds. Put on one zero, their energies agreed within 0.13 meV per atom in nine of ten, but about one magnetic run in fifty ended in another state."}, "notes": ["A learned potential took the relaxation's first steps, and DFT finished it. No distortion of lower symmetry was looked for, except any that an order of spins or orbitals brings, so the crystal may be unstable against one.", "The hull is built from a list of measured and predicted phases of these elements, in the same method. Most of those were relaxed by a learned potential and then loosely by DFT, which in a few left the potential's cell as it was.", "In our tests the cohesive energies of 22 transition metals missed by 0.4 eV per atom on average, and a compound carries its elements' errors in proportion.", "The states at the Fermi level are averaged over about 0.1 eV.", "A label such as Pd1 counts that element's sites, in the structure's order.", "Our list of phases has no other structure of this formula, so none was compared.", "r²SCAN can give a metal moments that are too large, or that the real one lacks, and can choose the wrong order."], "caution": "Some of these results are doubtful; see the notes after them.", "values": {"formation_energy_eV_per_atom": -0.63, "energy_above_hull_meV_per_atom": 53, "cohesive_energy_eV_per_atom": 4.15, "band_gap_eV": 0.0, "states_at_fermi_level_per_eV_per_atom": 0.43, "unenhanced_sommerfeld_coefficient_mJ_per_K2_per_mol_of_atoms": 1.01, "density_g_per_cm3": 6.56, "volume_Å3_per_atom": 18.85, "magnetic_order": "ferromagnetic", "kind_of_order_is_decided_in_this_method": false, "net_moment_μB_per_formula_unit": 3.38, "dimensions_of_bonding": 3, "is_polar": false, "nearest_neighbours_Å": {"Pd–Ge": 2.5, "Mn–Ge": 2.54, "Ca–Ge": 3.23}, "neighbours": {"Ca": "8 Ge (4 at 3.23 and 4 at 3.38 Å), 6 Pd (4 at 3.23 and 2 at 3.40 Å) and 2 Mn at 3.40 Å", "Mn": "4 Ge at 2.54 Å, 4 Pd at 2.98 Å and 4 Ca at 3.40 Å", "Pd1": "4 Ge at 2.54 Å, 4 Mn at 2.98 Å and 4 Ca at 3.40 Å", "Pd2": "5 Ge (1 at 2.50 and 4 at 2.52 Å) and 4 Ca at 3.23 Å", "Ge1 and Ge2": "4 Pd at 2.52 Å, 4 Ge at 2.98 Å and 4 Ca at 3.38 Å [distorted cuboctahedron]", "Ge3": "3 Pd (1 at 2.50 and 2 at 2.54 Å), 2 Mn at 2.54 Å and 4 Ca at 3.23 Å"}, "lowest_mixture_of_other_formulas": [{"formula": "CaPd2Ge2", "space_group": "I4/mmm", "share_of_atoms": 0.5, "formation_energy_eV_per_atom": -0.729, "structure_is_from": "the Materials Project"}, {"formula": "CaMnPdGe2", "space_group": "I-4m2", "share_of_atoms": 0.5, "formation_energy_eV_per_atom": -0.636, "structure_is_from": "Alexandria"}], "energy_above_that_mixture_meV_per_atom": 53}, "structure": {"cell": {"a": 4.214, "c": 10.614}, "sites": [["Ca", "2g", 0, 0.5, 0.2509], ["Mn", "1a", 0, 0, 0], ["Pd", "1b", 0.5, 0.5, 0], ["Pd", "2g", 0, 0.5, 0.6309], ["Ge", "1c", 0.5, 0.5, 0.5], ["Ge", "1d", 0, 0, 0.5], ["Ge", "2g", 0, 0.5, 0.8661]], "relaxed_in": "r²SCAN", "before_relaxation": {"source": "a calculated one from the Alexandria database", "space_group": "P-4m2", "cell": {"a": 4.163, "c": 10.948}, "sites": [["Ca", "2g", 0, 0.5, 0.2479], ["Mn", "1a", 0, 0, 0], ["Pd", "1b", 0.5, 0.5, 0], ["Pd", "2g", 0, 0.5, 0.6376], ["Ge", "1c", 0.5, 0.5, 0.5], ["Ge", "1d", 0, 0, 0.5], ["Ge", "2g", 0, 0.5, 0.8676]]}}, "notes_on_the_results": {"notes": ["The formation energy is relative to fcc Ca, antiferromagnetic δ-Mn (lower in r²SCAN than its usual form), fcc Pd (ferromagnetic in r²SCAN, unlike the real metal; the moments lower that metal by about 10 meV per Pd atom) and diamond Ge.", "The magnetic order is undecided, since the lowest states are too close to rank with confidence."]}, "run_times": {"relaxation_and_ground_state": ["The learned potential PET-OMat, first guess at the structure, which DFT may not use (10 atoms): 11 s on 4 vCPUs (AMD EPYC).", "r²SCAN single point, 3 runs (10 atoms, spin-polarised): from 18 s (64 k-points) to 41 s (392 k-points, light settings) on 4 vCPUs (AMD EPYC), summing to 86 s.", "r²SCAN single point, 10 runs (spin-polarised): from 17 s (10 atoms, 486 k-points) to 84 s (40 atoms, 98 k-points, light settings) on 16 vCPUs (AMD EPYC), summing to 5.5 min.", "r²SCAN relaxation, 5 runs (spin-polarised): from 21 s (10 atoms, 196 k-points, 6 steps) to 89 s (20 atoms, 288 k-points, 5 steps) on 16 vCPUs (AMD EPYC), summing to 4.8 min.", "r²SCAN relaxation (20 atoms, 98 k-points, spin-polarised, 6 steps): 6.5 min on 16 vCPUs (AMD EPYC).", "r²SCAN relaxation (20 atoms, 288 k-points, spin-polarised, 6 steps): 8.6 min on 32 vCPUs (AMD EPYC).", "r²SCAN single point, 2 runs (20 atoms, 288 k-points, spin-polarised): 3.4 to 3.9 min each on 16 vCPUs (AMD EPYC).", "r²SCAN single point with band energies (10 atoms, 576 k-points, bands at 126 k-points, spin-polarised): 34 s on 16 vCPUs (AMD EPYC).", "Together these used 11 vCPU-hours."]}}